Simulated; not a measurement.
{"formula": "BaSr2Mg2", "space_group": "P4/mbm", "property": "relaxed structure and formation energy", "method": {"name": "r²SCAN", "program": "dft", "known_error": "On alloys and other crystals with few anions or none in our tests, it missed measured formation enthalpies by 0.05 eV per atom and volumes by 1.5% on average. Its competing phases and elements may have used any of our builds. Put on one zero, their energies agreed within 0.13 meV per atom in nine of ten, but about one magnetic run in fifty ended in another state."}, "notes": ["A learned potential took the relaxation's first steps, and DFT finished it. No distortion of lower symmetry was looked for, except any that an order of spins or orbitals brings, so the crystal may be unstable against one.", "The hull is built from a list of measured and predicted phases of these elements, in the same method. Most of those were relaxed by a learned potential and then loosely by DFT, which in a few left the potential's cell as it was.", "The states at the Fermi level are averaged over about 0.1 eV.", "The formation energy is relative to bcc Ba, fcc Sr (ferromagnetic in r²SCAN, unlike the real metal; the moments lower that metal by about 8 meV per Sr atom) and hcp Mg.", "Our list of phases has no other structure of this formula, so none was compared."], "values": {"formation_energy_eV_per_atom": -0.005, "energy_above_hull_meV_per_atom": 68, "cohesive_energy_eV_per_atom": 1.81, "band_gap_eV": 0.0, "states_at_fermi_level_per_eV_per_atom": 0.82, "unenhanced_sommerfeld_coefficient_mJ_per_K2_per_mol_of_atoms": 1.92, "density_g_per_cm3": 2.91, "volume_Å3_per_atom": 41.17, "magnetic_order": "none", "dimensions_of_bonding": 3, "is_polar": false, "nearest_neighbours_Å": {"Sr–Mg": 3.55, "Ba–Ba": 3.97}, "neighbours": {"Ba": "2 Ba at 3.97 Å, 4 Sr at 3.98 Å and 8 Mg at 4.30 Å", "Sr": "6 Mg (2 at 3.55 and 4 at 3.62 Å), 3 Sr (1 at 3.80 and 2 at 3.97 Å) and 2 Ba at 3.98 Å", "Mg": "6 Sr (2 at 3.55 and 4 at 3.62 Å), 2 Mg at 3.97 Å and 4 Ba at 4.30 Å"}, "lowest_mixture_of_other_formulas": [{"formula": "SrMg2", "space_group": "P6_3/mmc", "share_of_atoms": 0.6, "formation_energy_eV_per_atom": -0.111, "structure_is_from": "the Materials Project"}, {"formula": "Ba13Sr2", "space_group": "P-1", "share_of_atoms": 0.219, "formation_energy_eV_per_atom": -0.022, "structure_is_from": "Alexandria"}, {"formula": "BaSr17", "space_group": "C2/m", "share_of_atoms": 0.181, "formation_energy_eV_per_atom": -0.006, "structure_is_by_analogy": true}], "energy_above_that_mixture_meV_per_atom": 68}, "structure": {"cell": {"a": 10.183, "c": 3.97}, "sites": [["Ba", "2a", 0, 0, 0], ["Sr", "4g", 0.1318, 0.6318, 0], ["Mg", "4h", 0.3365, 0.8365, 0.5]], "relaxed_in": "r²SCAN", "before_relaxation": {"source": "a calculated one from the Alexandria database", "space_group": "P4/mbm", "cell": {"a": 10.2, "c": 3.949}, "sites": [["Ba", "2a", 0, 0, 0], ["Sr", "4g", 0.1319, 0.6319, 0], ["Mg", "4h", 0.3371, 0.8371, 0.5]]}}, "notes_on_the_results": {"notes": ["No moments survive from a start with parallel spins. The first, coarse run had moments, which died in the relaxation."]}, "run_times": {"relaxation_and_ground_state": ["The learned potential PET-MAD, first guess at the structure, which DFT may not use (10 atoms): 14 s on 4 vCPUs (AMD EPYC).", "r²SCAN single point, 3 runs (10 atoms): from 9 s (80 k-points, light settings) to 31 s (24 k-points, spin-polarised) on 4 vCPUs (Intel Xeon), summing to 68 s.", "r²SCAN relaxation, 3 runs (10 atoms): from 17 s (224 k-points, 4 steps) to 26 s (90 k-points, spin-polarised, 5 steps) on 16 vCPUs (Intel Xeon), summing to 65 s.", "r²SCAN single point with band energies (10 atoms, 108 k-points, bands at 84 k-points): 19 s on 16 vCPUs (Intel Xeon).", "Together these used 28 vCPU-minutes."]}}